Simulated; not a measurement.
{"formula": "MgZnGa4", "space_group": "Pmmm", "property": "optical response and colour of a metal", "method": {"name": "r²SCAN", "program": "dft", "known_error": "In our tests on 21 metals, its reflectance near 633 nm missed the measured one by 4 percentage points in the median, but by 19 to 28 in copper, TiN and AuAl₂, and in an earlier test by 38 in VN."}, "notes": ["The spectrum is that of independent particles, without local fields or spin–orbit coupling. The free electrons' damping isn't calculated, but taken as 0.1 eV. The transitions between bands are smeared by 0.1 eV, and their lifetimes, which would smooth peaks and dips, are left out.", "A reflectance is a flat surface's at normal incidence, and the colour is that of its mirror reflection in daylight. They and ε are means over polarisations. The film is free-standing and has that mean ε, and the sunlight is AM1.5G. The sphere is far smaller than the wavelength, and a value for a range is a mean over photon energy. The dip is the lowest clear local minimum from 390 to 750 nm, and its place is only rough.", "The lowest plasmon is taken as the first energy at which ε₁ rises through zero with an ε₂ under 2, or under 5 if that zero is sharp. The strongest peak of energy loss can lie far higher. Over 8 eV ε₁ often grazes zero, so the plasmon can be many eV wide, and another zero could have counted. Its energy hasn't been tested against measurement."], "structure": {"cell": {"a": 3.116, "b": 3.905, "c": 8.609}, "sites": [["Mg", "1a", 0, 0, 0], ["Zn", "1h", 0.5, 0.5, 0.5], ["Ga", "2q", 0, 0, 0.3412], ["Ga", "2t", 0.5, 0.5, 0.1853]], "relaxed_in": "r²SCAN", "starting_structure": "a calculated one from the Alexandria database"}, "values": {"unscreened_plasma_energy_of_free_electrons_eV": 9.92, "least_unscreened_plasma_energy_over_polarisations_eV": 9.36, "polarisation_of_plasmon_and_onset": "along a", "lowest_plasmon_eV": 13.3, "interband_onset_eV": null, "reflectance_percent": {"450 nm": 88, "550 nm": 87, "633 nm": 86, "650 nm": 86}, "permittivity_at_633_nm": {"ε1": -46, "ε2": 31}, "dip_in_reflectance": {"wavelength_nm": 720, "reflectance_percent": 84}, "interband_ε2": {"0.5 eV": 112, "0.75 eV": 77, "1 eV": 70, "1.25 eV": 55, "1.5 eV": 39, "2 eV": 27, "3 eV": 7.8, "5 eV": 1.4}, "plasmonic_quality_−ε1/ε2_at_633_nm": 1.5, "colour_CIELAB": {"L*": 95, "a*": 0, "b*": -1, "C*": 1}, "sunlight_absorbed_by_an_opaque_piece_percent": 12, "daylight_through_a_10_nm_film_percent": 9, "width_of_hyperbolic_range_eV": 0.0, "absorption_of_a_small_sphere_in_water_um2_per_um3": {"400 to 700 nm": 3.6, "700 to 1350 nm": 1.2}, "mean_interband_ε2_from_800_to_2500_nm": 68}, "ground_state": {"method": "r²SCAN", "program": "dft", "energy_above_hull_meV_per_atom": 112, "magnetic_order": "none"}, "notes_on_the_results": {"notes": ["The free electrons' plasma energy is 9.92 eV (10.6 along a, 9.7 along b and 9.4 along c). The plasmon is given for light polarised along a, where the crystal conducts best. With the transitions between bands, the lowest plasmon lies at 13.30 eV, where that polarisation's ε₁ rises through zero and ε₂, with the free electrons' part, is 0.16.", "For light polarised along a, the ε₂ of the transitions between bands is already over 1 at 0.3 eV, the lowest energy that is looked at, so no onset is given. A clear window, in which it stays under 1 just above the plasmon, is looked for only where the plasmon lies under 5 eV.", "At 633 nm, depending on the polarisation, it reflects 91% along a, 81% along b and 87% along c, a contrast of 9 points by the unrounded values.", "The absorption of a small sphere of it in water has no strong, clear peak between 0.5 and 5 eV, but rises to 35 μm² per μm³ by 5 eV. The sphere's plasmon needs ε₁ near −3.5 and a small ε₂.", "The remaining notes are on the crystal's structure and ground state.", "The crystal's relaxation began in space group P2/m with 6 atoms in the primitive cell, and ended within 0.03 Å of the higher symmetry of space group Pmmm."]}, "run_times": {"this_property": ["r²SCAN single point with independent-particle optics (6 atoms, 576 k-points, 288-point k-mesh for the optics, 73 bands, k·p interpolation between the k-points): 86 s on 4 vCPUs (AMD EPYC)."]}}